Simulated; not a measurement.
{"formula": "Ca3Co2Si4O14", "space_group": "Cm", "property": "magnetic ground state among collinear orders", "method": {"name": "r²SCAN+U (U = 2.3 eV on Co)", "program": "dft", "known_error": "On oxides and halides with a U in our tests, it told rightly whether a magnet has a net moment or is an antiferromagnet in 158 of 184, missed measured ordered moments by 0.3 μB on average, and gave an order to 10 of 11 that really have none. Its competing phases and elements may have used any of our builds. Put on one zero, their energies agreed within 0.13 meV per atom in nine of ten, but about one magnetic run in fifty ended in another state."}, "notes": ["The moments are spins alone, and a site's is that within a sphere whose radius is about 0.4 of its atom's shortest bond.", "A label such as O5 counts that element's sites, in the structure's order.", "In our tests on oxides, the gap in r²SCAN with a U missed measured ones by 0.5 eV on average, and was about as often too wide as too narrow."], "caution": "Some of these results are doubtful; see the notes after them.", "values": {"magnetic_order": "antiferromagnetic", "kind_of_order_is_decided_in_this_method": true, "net_moment_μB_per_formula_unit": 0.0, "site_moments_μB": {"Co": [2.88, -2.88], "O5": [0.13, -0.13], "O7": [0.14, -0.14], "O8": [0.13, -0.13], "O9": [0.17, -0.17]}, "list_of_orders": [{"order": "the ground state's order (spins opposed in none of the Co–Co pairs at 5.07 Å, all at 5.44 Å, all at 5.50 Å and all at 5.57 Å)", "energy_meV_per_magnetic_atom": -17.2}, {"order": "spins opposed in all of the Co–Co pairs at 5.07 Å, all at 5.44 Å, all at 5.50 Å and all at 5.57 Å", "energy_meV_per_magnetic_atom": -17.2}, {"order": "spins opposed in none of the Co–Co pairs at 5.07 Å, none at 5.44 Å, all at 5.50 Å and half at 5.57 Å", "energy_meV_per_magnetic_atom": -9.7}, {"order": "spins opposed in all of the Co–Co pairs at 5.07 Å, none at 5.44 Å, all at 5.50 Å and half at 5.57 Å", "energy_meV_per_magnetic_atom": -9.7}, {"order": "parallel spins", "energy_meV_per_magnetic_atom": 0}]}, "structure": {"cell": {"a": 11.139, "b": 10.932, "c": 5.07, "beta": 91.44}, "sites": [["Ca", "2a", 0, 0, 0], ["Ca", "4b", 0.1466, 0.3336, 0.9909], ["Co", "4b", 0.3988, 0.2514, 0.4978], ["Si", "2a", 0.5244, 0, 0.4621], ["Si", "2a", 0.7985, 0, 0.4302], ["Si", "4b", 0.1442, 0.1414, 0.5393], ["O", "2a", 0.1556, 0, 0.6465], ["O", "2a", 0.5484, 0, 0.7717], ["O", "2a", 0.6579, 0, 0.3141], ["O", "2a", 0.8147, 0, 0.7412], ["O", "4b", 0.0292, 0.1932, 0.7087], ["O", "4b", 0.1238, 0.1521, 0.2301], ["O", "4b", 0.2558, 0.2215, 0.6645], ["O", "4b", 0.353, 0.3813, 0.2746], ["O", "4b", 0.4645, 0.1217, 0.33]], "relaxed_in": "r²SCAN+U (U = 2.3 eV on Co)", "starting_structure": "a calculated one from the Materials Project"}, "ground_state": {"method": "r²SCAN+U", "program": "dft", "energy_above_hull_meV_per_atom": 81}, "notes_on_the_results": {"notes": ["By their coarse meshes of k-points, the list's energies can be several meV off.", "Spins are parallel out to 5.07 Å, and opposed in all of the Co–Co pairs at 5.44 Å and in all at 5.50 Å. The spins form alternating (110) layers, 3.9 Å apart.", "This is the lowest state found from 13 collinear starts. The list's distances and energies, per Co, are from rougher runs with fewer k-points, on the structure relaxed from parallel spins. With the full k-points, and relaxed only where that promised a gain, this state lies 17.2 meV per Co below parallel spins. Relaxing this order promised next to no gain, so its structure is the one to which the parallel start relaxed. The list leaves out further states, from −9.5 up.", "The electrons with a U may settle in several states, and this is the lowest that a search found in this cell."]}}